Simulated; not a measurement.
{"formula": "TiCu2Au3", "space_group": "P4/mmm", "property": "relaxed structure and formation energy", "method": {"name": "r²SCAN", "program": "our DFT code", "known_error": "On alloys and other crystals with few anions or none in our tests, it missed measured formation enthalpies by 0.05 eV per atom and volumes by 1.5% on average. Its competing phases and elements may have used any of our builds. Put on one zero, their energies agreed within 0.13 meV per atom in nine of ten, but about one magnetic run in fifty ended in another state."}, "notes": ["A learned potential took the relaxation's first steps, and DFT finished it. No distortion of lower symmetry was looked for, except any that an order of spins or orbitals brings, so the crystal may be unstable against one.", "The values with spin–orbit coupling rest on a further run, with no atom moved and the spins started along c. All the others leave it out. In our tests on six compounds, our DFT code and VASP differed by 0.01 eV per atom on average in the coupling's effect on the formation energy.", "The hull is built from a list of measured and predicted phases of these elements, in the same method. Most of those were relaxed by a learned potential and then loosely by DFT, which in a few left the potential's cell as it was.", "In our tests the cohesive energies of 22 transition metals missed by 0.4 eV per atom on average, and a compound carries its elements' errors in proportion.", "The states at the Fermi level are averaged over about 0.1 eV.", "A label such as Au1 counts that element's sites, in the structure's order.", "The formation energy is relative to ω-Ti (lower in r²SCAN than its usual form), fcc Cu and fcc Au.", "Our list of phases has no other structure of this formula, so none was compared.", "r²SCAN can give a metal moments that are too large, or that the real one lacks, and can choose the wrong order."], "caution": "Some of these results are doubtful; see the notes after them.", "structure": {"cell": {"a": 3.055, "c": 9.851}, "sites": [["Ti", "1a", 0, 0, 0], ["Cu", "2g", 0, 0, 0.344], ["Au", "1d", 0.5, 0.5, 0.5], ["Au", "2h", 0.5, 0.5, 0.1826]], "relaxed_in": "r²SCAN", "before_relaxation": {"source": "a calculated one from the Alexandria database", "space_group": "P4/mmm", "cell": {"a": 3.213, "c": 9.221}, "sites": [["Ti", "1a", 0, 0, 0], ["Cu", "2g", 0, 0, 0.3415], ["Au", "1d", 0.5, 0.5, 0.5], ["Au", "2h", 0.5, 0.5, 0.1785]]}}, "values": {"formation_energy_eV_per_atom": -0.204, "energy_above_hull_meV_per_atom": 64, "cohesive_energy_eV_per_atom": 3.99, "band_gap_eV": 0.0, "states_at_fermi_level_per_eV_per_atom": 0.46, "unenhanced_sommerfeld_coefficient_mJ_per_K2_per_mol_of_atoms": 1.08, "density_g_per_cm3": 13.83, "volume_Å3_per_atom": 15.32, "magnetic_order": "ferromagnetic", "kind_of_order_is_decided_in_this_method": false, "net_moment_μB_per_formula_unit": 0.95, "formation_energy_with_spin_orbit_eV_per_atom": -0.223, "band_gap_with_spin_orbit_eV": 0.0, "states_at_fermi_level_with_spin_orbit_per_eV_per_atom": 0.47, "dimensions_of_bonding": 3, "is_polar": false, "nearest_neighbours_Å": {"Cu–Au": 2.65, "Ti–Au": 2.81}, "neighbours": {"Ti": "8 Au at 2.81 Å and 4 Ti at 3.05 Å", "Cu": "8 Au (4 at 2.65 and 4 at 2.68 Å) and 5 Cu (4 at 3.05 and 1 at 3.07 Å)", "Au1": "8 Cu at 2.65 Å and 6 Au (4 at 3.05 and 2 at 3.13 Å)", "Au2": "4 Cu at 2.68 Å, 4 Ti at 2.81 Å and 5 Au (4 at 3.05 and 1 at 3.13 Å)"}, "shortest_distances_of_other_pairs_Å": {"Ti–Cu": 3.39}, "lowest_mixture_of_other_formulas": [{"formula": "TiAu2", "space_group": "Cmcm", "share_of_atoms": 0.5, "formation_energy_eV_per_atom": -0.489, "structure_is_from": "our own calculations"}, {"formula": "Cu3Au", "space_group": "Pm-3m", "share_of_atoms": 0.333, "formation_energy_eV_per_atom": -0.041, "structure_is_from": "the Materials Project"}, {"formula": "CuAu", "space_group": "P4/mmm", "share_of_atoms": 0.167, "formation_energy_eV_per_atom": -0.055, "structure_is_from": "the Materials Project"}], "energy_above_that_mixture_meV_per_atom": 64}, "notes_on_the_results": {"notes": ["The magnetic order is undecided, since the lowest states are too close to rank with confidence."]}, "run_times": {"relaxation_and_ground_state": ["The learned potential PET-MAD, first guess at the structure, which DFT may not use (6 atoms): 12 s on 4 vCPUs (AMD EPYC).", "Our DFT code, r²SCAN single point, 9 runs: from 8 s (6 atoms, 128 k-points, spin-polarised) to 30 s (12 atoms, 256 k-points, spin-polarised, light settings) on 4 vCPUs, summing to 2.7 min.", "Our DFT code, r²SCAN single point, 6 runs (spin-polarised): from 10 s (12 atoms, 512 k-points) to 57 s (24 atoms, 256 k-points) on 16 vCPUs (AMD EPYC), summing to 2.5 min.", "Our DFT code, r²SCAN relaxation, 2 runs (spin-polarised): 13 s (6 atoms, 392 k-points, 7 steps) and 61 s (24 atoms, 108 k-points, 6 steps) on 16 vCPUs (AMD EPYC).", "Our DFT code, r²SCAN single point (12 atoms, 243 k-points, spin-polarised, light settings): 27 s on 4 vCPUs (AMD EPYC).", "Our DFT code, r²SCAN single point with band energies (6 atoms, 1,024 k-points, bands at 234 k-points, spin-polarised): 14 s on 16 vCPUs (AMD EPYC).", "Our DFT code, r²SCAN single point with density of states (6 atoms, 200 k-points, 1,600-point k-mesh for the density of states, spin-polarised): 30 s on 4 vCPUs (Intel Xeon).", "Our DFT code, r²SCAN+SOC single point with density of states (6 atoms, 200 k-points, 1,600-point k-mesh for the density of states): 19 s on 16 vCPUs (AMD EPYC).", "Together these used 84 vCPU-minutes."]}}